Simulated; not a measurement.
{"formula": "YCu2O4", "space_group": "C2/c", "property": "dielectric response", "method": {"name": "PBEsol+U (U = 7 eV on Cu) perturbation theory, at 0 K, in its magnetic order", "program": "dft", "known_error": "In our tests of PBEsol on magnetic insulators, nearly all with a U, the electronic permittivity was typically 17% above the measured one (17 crystals, whose mean errors ran from 5 to 40%), and the static one typically 15% off, mostly too high, and at worst by about 43% (19, many measured at room temperature)."}, "notes": ["The indices and the reflectance, at normal incidence, hold well below the gap and above the vibrations, and the polarisability is by Clausius and Mossotti's relation. A single permittivity is a mean over directions, and the single index and the reflectance follow from the mean electronic permittivity. The principal indices are listed lowest first, and the birefringence is their spread.", "Tensors have x along a and y in the plane of a and b, and a Born tensor is that of the atom at its site's listed position, with a row for each direction of the field. An element's sites are numbered in the structure's order.", "The listed frequencies are harmonic, at Γ and transverse, with each degenerate set given once. Stability away from Γ wasn't calculated.", "The remaining notes are on the crystal's structure and ground state.", "r²SCAN can choose the wrong magnetic order, or give one to a crystal that really has none."], "caution": "Some of these results are doubtful; see the notes after them.", "values": {"static_permittivity": 15.0, "electronic_permittivity": 8.91, "ionic_permittivity": 6.06, "refractive_index": 2.98, "principal_refractive_indices": [2.514, 2.971, 3.402], "birefringence": 0.888, "reflectance_below_the_gap": 0.248, "electronic_polarisability_Å3_per_formula_unit": 13.1, "static_permittivity_tensor": [[15.0, 0, -1.9], [0, 17.3, 0], [-1.9, 0, 12.6]], "electronic_permittivity_tensor": [[7.86, 0, -1.22], [0, 11.6, 0], [-1.22, 0, 7.29]], "born_charges_e": [{"site": "Y", "mean": 4.08, "tensor": [[4.34, 0, -0.36], [0, 4.04, 0], [-0.17, 0, 3.84]]}, {"site": "Cu1", "mean": 1.91, "tensor": [[1.37, 0.49, 0.43], [0.17, 2.32, -0.55], [0.47, -0.24, 2.02]]}, {"site": "Cu2", "mean": 1.35, "tensor": [[2.01, -0.33, -0.74], [0.03, 1.09, -0.53], [-1.06, 0.24, 0.95]]}, {"site": "O1", "mean": -1.92, "tensor": [[-2.07, -0.35, 0.55], [-0.18, -1.71, 0.4], [0.26, 0.34, -1.96]]}, {"site": "O2", "mean": -1.75, "tensor": [[-1.79, 0.4, -0.22], [0.42, -2.01, 0.31], [0.12, -0.37, -1.45]]}], "infrared_active_frequencies_cm-1": [139, 150, 164, 172, 177, 187, 190, 192, 209, 253, 260, 295, 343, 364, 404, 432, 466, 496, 501, 511, 576, 600, 607, 633], "permittivity_that_each_adds": [0.08, 0.15, 0.0, 0.34, 0.43, 0.01, 0.09, 0.14, 0.45, 0.8, 0.43, 0.42, 0.63, 0.21, 0.19, 0.03, 0.44, 0.15, 0.05, 0.18, 0.51, 0.29, 0.01, 0.0], "other_optical_frequencies_cm-1": [184, 195, 208, 290, 314, 327, 330, 393, 428, 471, 496, 515, 520, 535, 581], "highest_polar_longitudinal_frequency_cm-1": 637}, "structure": {"cell": {"a": 7.847, "b": 9.557, "c": 5.601, "beta": 133.7}, "sites": [["Y", "4e", 0, 0.3752, 0.25], ["Cu", "4a", 0, 0, 0], ["Cu", "4c", 0.25, 0.25, 0], ["O", "8f", 0.1536, 0.1785, 0.1951], ["O", "8f", 0.2104, 0.4251, 0.0997]], "relaxed_in": "r²SCAN", "starting_structure": "a calculated one from the Materials Project"}, "ground_state": {"method": "r²SCAN", "program": "dft", "energy_above_hull_meV_per_atom": 0, "magnetic_order": "antiferromagnetic"}, "notes_on_the_results": {"notes": ["Perturbation theory here doesn't take r²SCAN with spin, so the crystal was relaxed again in PBEsol+U, with a U of 7 eV on Cu. These results are for that crystal, and the structure that is given is the one from which it began. The new cell is 0.4% smaller, and its gap on the k-mesh is 0.59 eV.", "Of the 6.06 that the ions add to the mean permittivity, 0.80 comes from the vibration at 253 cm⁻¹ (kinetic energy 55% Cu, 26% Y and 19% O), 0.63 from that at 343 cm⁻¹ (91% O) and 0.51 from that at 576 cm⁻¹ (73% O and 27% Cu). The lowest vibration that adds 0.1 or more is at 150 cm⁻¹ (87% Cu and 10% Y), and adds 0.15. The polar vibrations' mean frequency, weighted by what each adds and taken over inverse squares, is 262 cm⁻¹.", "The lowest optical vibration's kinetic energy is 78% Cu and 18% Y, and the highest one's 84% O and 16% Cu.", "With so narrow a gap the electronic permittivity can be far off.", "Whether it has a gap depends on its magnetic state, since it is a metal in at least one other that was tried.", "The structure's symmetry forbids piezoelectricity.", "A separate calculation in HSE06, on the structure that is given, gave a mean electronic permittivity of 5.84. HSE06 was usually the nearer to measurement in our tests on magnets, so this record's electronic permittivity and indices may be too high by more than its known error says. But with so narrow a gap HSE06's can be far off too.", "The remaining notes are on the crystal's structure and ground state.", "Without a U, the gap in r²SCAN of a compound with moments on an open d shell can be several times too narrow."]}, "run_times": {"this_property": ["PBEsol+U single point, 4 runs (14 atoms, spin-polarised): from 11 s (36 k-points, light settings) to 47 s (60 k-points) on 4 vCPUs (Intel Xeon), summing to 1.7 min.", "PBEsol+U single point, 2 runs (14 atoms, spin-polarised): 13 s (245 k-points) and 38 s (256 k-points) on 16 vCPUs.", "PBEsol+U search for the lowest filling of the orbitals, 2 runs (14 atoms, 16 k-points, spin-polarised, light settings): 7 to 18 s each on 4 vCPUs (Intel Xeon).", "PBEsol+U relaxation (14 atoms, 5×5×5 k-mesh, spin-polarised, 7 steps): 54 s on 16 vCPUs (AMD EPYC).", "PBEsol+U single point with band energies, 3 runs (14 atoms, 245 k-points, spin-polarised): from 17 s (bands at 15 k-points) to 29 s (bands at 448 k-points) on 16 vCPUs (AMD EPYC), summing to 70 s.", "PBEsol+U DFPT Γ-point phonons, permittivity and Born charges with their ground state (14 atoms, 245 k-points, 768-point k-mesh for the field's response in a reduced basis, spin-polarised): 14 min on 32 vCPUs (AMD EPYC).", "Together these used 8.2 vCPU-hours."]}}